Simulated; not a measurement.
{"formula": "ZrTiCo2", "space_group": "Cmcm", "property": "electric field gradients and quadrupole couplings", "method": {"name": "r²SCAN", "program": "dft", "known_error": "In our tests on 74 crystals, none a known magnet or with a U, 83 quadrupole couplings lay typically 10% from the measured ones, but small ones can be far off, and in four salts with nearly degenerate d orbitals Fe's Mössbauer splittings were mostly 1.6 to 3 times too large."}, "notes": ["The gradients are for atoms at rest. Vzz is the tensor's principal value of largest size. A coupling is the size of eQVzz/h, for the isotope's tabulated quadrupole moment Q (Stone, IAEA, INDC(NDS)-0833, 2021).", "The gradients are those of the magnetic state, whose order, uneven filling of the orbitals or slight distortion can give a site a gradient or an asymmetry that the structure's symmetry forbids. Where it makes a site's atoms differ, the largest is given. An NQR line leaves out the hyperfine field of that order, which would split it.", "The remaining notes are on the crystal's structure and ground state.", "r²SCAN puts the magnetic metals Cr, Fe and Co too low in energy beside many of their compounds, so one that has been made can seem unstable, most of all where that element is among its competing phases.", "r²SCAN can give a metal moments that are too large, or that the real one lacks, and can choose the wrong order."], "caution": "Some of these results are doubtful; see the notes after them.", "values": {"sites": {"Zr": {"Vzz_1e21_V_per_m2": -0.51, "asymmetry": 0.24, "isotope": "91Zr", "quadrupole_coupling_size_MHz": 2.19, "highest_NQR_line_MHz": 0.648}, "Ti": {"Vzz_1e21_V_per_m2": -0.34, "asymmetry": 0.64, "isotope": "49Ti", "quadrupole_coupling_size_MHz": 2.03, "highest_NQR_line_MHz": 0.416}, "Co": {"Vzz_1e21_V_per_m2": 0.5, "asymmetry": 0.57, "Vzz_axis": "towards a neighbouring Zr", "isotope": "59Co", "quadrupole_coupling_size_MHz": 5.07, "highest_NQR_line_MHz": 1.05}}}, "structure": {"cell": {"a": 6.225, "b": 8.822, "c": 4.364}, "sites": [["Zr", "4c", 0, 0.1306, 0.25], ["Ti", "4c", 0, 0.6189, 0.25], ["Co", "8g", 0.2388, 0.3789, 0.25]], "relaxed_in": "r²SCAN", "starting_structure": "a calculated one from the Alexandria database"}, "ground_state": {"method": "r²SCAN", "program": "dft", "energy_above_hull_meV_per_atom": 37, "magnetic_order": "ferromagnetic"}, "notes_on_the_results": {"notes": ["By Löwdin's projections, Co's d orbitals hold 7.77 electrons, and dxy + dx²−y² − (dxz + dyz)/2 − dz² is −0.01, with z along the axis of Vzz. These counts move charge from anions to cations, so they compare only between sites with like neighbours, and to about 0.03 electron. A positive imbalance makes Vzz more positive, but uneven p orbitals, which aren't counted, often outweigh it.", "At Zr and Ti, a coarser mesh of k-points may change the gradient by up to a quarter, or by 0.04 × 10²¹ V/m² where it is small.", "The remaining notes are on the crystal's structure and ground state.", "The crystal's relaxation moved far from the starting structure.", "The crystal's relaxation began in space group P2_1/m with 8 atoms in the primitive cell, and ended within 0.03 Å of the higher symmetry of space group Cmcm."]}, "run_times": {"this_property": ["r²SCAN single point with electric field gradients, 2 runs (8 atoms, spin-polarised): 82 s (1,600 k-points) and 1.9 min (3,380 k-points) on 16 vCPUs (Intel Xeon).", "r²SCAN single point (8 atoms, 720 k-points, spin-polarised): 62 s on 16 vCPUs (Intel Xeon).", "Together these used 68 vCPU-minutes."]}}